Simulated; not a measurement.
{"formula": "HfTi3O8", "space_group": "P-1", "property": "refractive index and optical absorption", "method": {"name": "r²SCAN by independent particles, moved to HSE06's gap, without excitons, local fields, phonons or spin–orbit coupling", "program": "dft", "known_error": "In our tests on 54 crystals with direct gaps over 1.2 eV, it missed the refractive index measured below the gap by 3% on average, while Abbe numbers were about a quarter too high, and absorption near the edge was often only half the measured."}, "notes": ["The onsets share the error of HSE06's gap. In our tests on 35 oxides of early transition metals to which it gave over 4 eV, HSE06's gap was always wider than the measured one, mostly an edge of absorption, by 1.0 eV on average.", "Coordinates of k are in the reciprocal axes of the conventional cell.", "The remaining notes are on the crystal's structure and ground state.", "The gap in r²SCAN is typically 20 to 30% too narrow, by our tests."], "values": {"refractive_index_at_long_wavelengths": 2.35, "electronic_permittivity": 5.52, "refractive_index_at_589_nm": 2.43, "refractive_index_at_589_nm_by_polarisation": {"along b": 2.35, "at 15° from a": 2.46, "at 12° from c": 2.49}, "birefringence_at_long_wavelengths": 0.118, "birefringence_at_589_nm": 0.137, "abbe_number": 23, "onset_of_direct_absorption_at_1_per_μm_eV": 4.18, "onset_above_band_gap_eV": 0.12, "onset_of_direct_absorption_at_10_per_μm_eV": 4.39, "direct_absorption_at_589_nm_per_μm": 0, "efficiency_of_an_ideal_solar_cell_0.5_μm_thick_by_direct_absorption_percent": 0.0}, "structure": {"cell": {"a": 4.891, "b": 5.16, "c": 9.853, "alpha": 91.16, "beta": 90.99, "gamma": 99.23}, "sites": [["Hf", "2i", 0.2148, 0.2923, 0.228], ["Ti", "2i", 0.2172, 0.2761, 0.7245], ["Ti", "2i", 0.2349, 0.7904, 0.5234], ["Ti", "2i", 0.2372, 0.7901, 0.0265], ["O", "2i", 0.0377, 0.0412, 0.3764], ["O", "2i", 0.0461, 0.0427, 0.8702], ["O", "2i", 0.0598, 0.5562, 0.3781], ["O", "2i", 0.0687, 0.5327, 0.881], ["O", "2i", 0.4231, 0.6312, 0.6524], ["O", "2i", 0.4411, 0.1368, 0.5934], ["O", "2i", 0.4409, 0.6567, 0.1605], ["O", "2i", 0.4441, 0.1448, 0.0863]], "relaxed_in": "r²SCAN", "starting_structure": "an ordered model of a disordered alloy, made by putting other elements into a structure from the Materials Project or the Crystallography Open Database and relaxing it with the learned potential PET-OMat"}, "ground_state": {"method": "r²SCAN", "program": "dft", "energy_above_hull_meV_per_atom": 50, "magnetic_order": "none"}, "notes_on_the_results": {"notes": ["Every transition is moved up by 1.19 eV, which makes the least direct gap 4.18 eV, as in HSE06. The band gap in HSE06 is 4.06 eV, and without phonons nothing is absorbed between the two.", "The transition across r²SCAN's least direct gap, at a point near k = (0.44, 0.12, −0.01), is weak: its Kane energy 2|p|²/m is 0.23 eV, as a mean over polarisations. The first transition at that point whose mean Kane energy is 1 eV or more lies 1.93 eV higher.", "Some polarisation reaches 1 per μm at 4.18 eV, and at 4.30 eV all of them do, a spread of 0.12 eV. The first polarisation lies at 38° from a and the last nearly perpendicular to the ac plane, 85° apart.", "Up to 11 eV, the mean ε₂, smoothed, has a peak of 7.7 at 8.1 eV."]}, "run_times": {"this_property": ["HSE06 single point with band energies (24 atoms, 50 k-points, bands at 9 k-points): 41 s on 16 vCPUs (AMD EPYC).", "r²SCAN single point with independent-particle optics, 2 runs (24 atoms, 72 k-points): 12 s (1 k-point for the optics, 75 empty bands) and 17 min (100 empty bands) on 16 vCPUs.", "Together these used 4.8 vCPU-hours."]}}